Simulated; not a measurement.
{"formula": "RbBO2", "space_group": "R-3c", "property": "large polarons", "method": {"name": "r²SCAN, by Fröhlich's model and Feynman's solution of it, from the band masses, the Born charges and the vibrations at Γ", "program": "dft", "known_error": "In our tests on six simple semiconductors and halides, the electrons' coupling lay within 20% of the value that follows from measurements in five (listed by Devreese, arXiv:cond-mat/0004497) and was half of it in CuCl (whose measured phonon we took from memory), and holes, edges of d or f bands and compounds of Pb, Bi or Po weren't tested."}, "notes": ["Masses are in electron masses, at the polar phonons' energy from each band edge, and α is the Fröhlich coupling. The model leaves out short-range forces, which can trap a carrier whatever its α.", "Here k is in the reciprocal vectors of the cell that is given.", "The remaining notes are on the crystal's structure and ground state.", "The gap in r²SCAN is typically 20 to 30% too narrow, by our tests."], "values": {"electron_frohlich_coupling": 3.9, "electron_polaron_binding_meV": 150, "electron_polaron_mass_m_e": 1.4, "hole_frohlich_coupling": null, "hole_polaron_binding_meV": null, "hole_polaron_mass_m_e": null, "mean_longitudinal_polar_phonon_meV": 36}, "structure": {"cell": {"a": 13.178, "c": 7.719}, "sites": [["Rb", "18e", 0.4388, 0, 0.25], ["B", "18e", 0.1097, 0, 0.25], ["O", "18e", 0.2096, 0, 0.25], ["O", "18e", 0.8952, 0, 0.25]], "relaxed_in": "r²SCAN", "starting_structure": "a measured one from the Crystallography Open Database"}, "ground_state": {"method": "r²SCAN", "program": "dft", "energy_above_hull_meV_per_atom": 0, "magnetic_order": "none"}, "notes_on_the_results": {"notes": ["ε∞ is 2.35 and ε₀ is 5.71, and 1/ε∞ − 1/ε₀, as a mean over directions, is 0.250. The longitudinal polar modes that screen most lie between 16 and 182 meV. One mean stands for them only roughly.", "Electrons, at Γ: the conductivity mass is 0.53, and α uses ⟨√m⟩² = 0.54. Summed over the polar modes, α is 3.90, and with a mean phonon of 36 meV the length √(ħ/2mω) is 13.9 Å. The polaron is bound by 150 meV, and its mass is 1.4.", "Holes, at Γ: the conductivity mass is 3.5, and α uses ⟨√m⟩² = 3.8. Summed over the polar modes, α is 10.78, and with a mean phonon of 35 meV the length √(ħ/2mω) is 5.3 Å. The polaron is bound by 531 meV, and its mass is 890. By direction and band, the masses run from about 2.4 to 10 or more, so one mass stands for them only roughly. The polaron's binding and mass are unsure, since so strongly coupled a carrier may well trap itself and hop, which a large polaron's model doesn't describe. None of these numbers for the holes counts as a value, since in r²SCAN another valley at a point near k = (0, 1, 0.32), or a flat stretch of the band, lies within 0.05 eV of their edge, and the model leaves that out."]}, "run_times": {"this_property": ["r²SCAN DFPT Γ-point phonons, permittivity and Born charges with their ground state (24 atoms, 3×3×3 k-mesh, further k-points of its own for the field's response): 45 s on 16 vCPUs (Intel Xeon).", "r²SCAN single point with band energies (24 atoms, 3×3×3 k-mesh, bands at 56 k-points): 17 s on 16 vCPUs (Intel Xeon).", "r²SCAN single point with band energies, 3 runs (24 atoms, 3×3×3 k-mesh): from 12 s (bands at 6 k-points) to 14 s (bands at 12 k-points) on 4 vCPUs (Intel Xeon), summing to 39 s.", "Together these used 19 vCPU-minutes."]}}